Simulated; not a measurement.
{"formula": "Hf2ZrPt4Sb4", "space_group": "I-42m", "property": "phonon spectrum", "method": {"name": "harmonic phonons by finite displacements in r²SCAN", "program": "The DFT code for the forces and phonopy 4.13 for the interpolation, with our own scripts for the force constants and sums", "known_error": "In our tests of r²SCAN on insulators without moments, the highest optical frequency at Γ, without any longitudinal shift, was typically 1.3% from the measured one (91 crystals) and the entropy at 298 K 1.2% (62), with nine in ten within about 6 and 4%, but one soft polar mode was 30% too low."}, "notes": ["The force constants are from frozen waves at 4 distinct wavevectors, on a superlattice that is at least 12 Å across.", "The LO–TO splitting is from Born charges and ε∞ found by perturbation theory with r²SCAN.", "The optical frequencies at Γ are without the shift of the longitudinal modes.", "The sums over the modes are given whether or not the crystal survives to each temperature, and leave out anharmonicity and thermal expansion.", "An instability between the calculated wavevectors could be missed, as could a weak one to a uniform strain.", "The Debye temperature is that of a Debye spectrum with the same mean frequency, and can lie far from the usual one, which rests on the sound waves.", "The dispersion's lines are in the reciprocal axes of the conventional cell, and run from Γ up to the wave that doubles the primitive cell. A point with * is interpolated, which is least sure for the lowest branches, and can make a real mode imaginary. At ζ = 0 the longitudinal modes have their shift for that direction.", "Wavevectors q are in the reciprocal axes of the conventional cell.", "The values leave out spin–orbit coupling.", "The remaining notes are on the crystal's structure and ground state.", "The gap in r²SCAN is typically 20 to 30% too narrow, by our tests.", "With spin–orbit coupling a gap in r²SCAN is usually too narrow, so it needn't be nearer the real one than the gap without."], "values": {"has_imaginary_modes": false, "highest_frequency_cm-1": 224, "optical_frequencies_at_gamma_cm-1": [92, 92, 97, 97, 97, 102, 109, 109, 113, 115, 119, 119, 124, 132, 132, 135, 155, 162, 163, 165, 165, 172, 178, 178, 181, 203, 203, 214, 221, 221], "highest_longitudinal_frequency_at_gamma_cm-1": 224, "frequencies_at_zone_boundary_cm-1": {"q = (0, 0, 1)": [49, 49, 69, 69, 85, 92, 93, 95, 95, 108, 113, 113, 118, 120, 120, 122, 130, 143, 144, 144, 146, 158, 158, 167, 182, 182, 183, 189, 203, 203, 219, 219, 220], "q = (1/2, 0, 1/2)": [52, 62, 63, 68, 82, 86, 92, 98, 101, 111, 112, 114, 119, 120, 121, 125, 138, 145, 146, 155, 155, 161, 163, 170, 178, 180, 181, 182, 197, 200, 214, 217, 221], "q = (1/2, 1/2, 0)": [56, 65, 66, 69, 74, 77, 82, 89, 106, 112, 114, 120, 121, 127, 130, 141, 142, 146, 148, 161, 162, 165, 170, 171, 173, 173, 175, 183, 191, 193, 214, 216, 217]}, "dispersion_cm-1": {"(ζ, 0, 0)": {"ζ = 0": [0, 0, 0, 92, 92, 97, 97, 97, 102, 109, 109, 113, 115, 119, 120, 124, 132, 132, 135, 155, 162, 163, 165, 172, 175, 178, 178, 181, 203, 203, 214, 221, 224], "ζ = 1/2*": [55, 57, 64, 70, 78, 88, 91, 96, 106, 109, 110, 115, 116, 122, 125, 126, 132, 148, 148, 154, 156, 160, 167, 170, 171, 179, 180, 186, 197, 200, 214, 217, 221], "ζ = 1": [49, 49, 69, 69, 85, 92, 93, 95, 95, 108, 113, 113, 118, 120, 120, 122, 130, 143, 144, 144, 146, 158, 158, 167, 182, 182, 183, 189, 203, 203, 219, 219, 220]}, "(ζ, ζ, 0)": {"ζ = 0": [0, 0, 0, 92, 92, 97, 97, 97, 102, 109, 109, 113, 115, 119, 120, 124, 132, 132, 135, 155, 162, 163, 165, 172, 175, 178, 178, 181, 203, 203, 214, 221, 224], "ζ = 1/4*": [35, 42, 71, 77, 78, 82, 91, 99, 106, 110, 113, 115, 116, 120, 124, 131, 134, 143, 148, 156, 158, 164, 166, 170, 172, 176, 180, 184, 198, 199, 216, 217, 220], "ζ = 1/2": [56, 65, 66, 69, 74, 77, 82, 89, 106, 112, 114, 120, 121, 127, 130, 141, 142, 146, 148, 161, 162, 165, 170, 171, 173, 173, 175, 183, 191, 193, 214, 216, 217]}, "(0, 0, ζ)": {"ζ = 0": [0, 0, 0, 92, 92, 97, 97, 97, 102, 109, 109, 113, 115, 119, 119, 124, 132, 132, 135, 155, 162, 165, 165, 167, 172, 178, 178, 188, 203, 203, 216, 221, 221], "ζ = 1/2*": [30, 30, 52, 83, 83, 94, 96, 96, 97, 111, 111, 117, 117, 121, 121, 124, 136, 138, 138, 139, 156, 162, 162, 167, 180, 180, 183, 186, 203, 203, 218, 220, 220], "ζ = 1": [49, 49, 69, 69, 85, 92, 93, 95, 95, 108, 113, 113, 118, 120, 120, 122, 130, 143, 144, 144, 146, 158, 158, 167, 182, 182, 183, 189, 203, 203, 219, 219, 220]}}, "density_of_states": {"bin_width_cm-1": 20, "percent_of_modes": [0, 1, 4, 8, 11, 14, 13, 12, 16, 9, 9, 2]}, "mean_frequency_cm-1": 137, "mean_frequency_by_element_cm-1": {"Hf": 135, "Zr": 193, "Pt": 117, "Sb": 144}, "debye_temperature_of_the_mean_frequency_K": 263, "widest_gap_cm-1": 10, "branch_groups": [{"branches": 30, "range_cm-1": [0, 203], "kinetic_energy_percent": {"Pt": 39, "Sb": 39, "Hf": 20}}, {"branches": 3, "range_cm-1": [213, 224], "kinetic_energy_percent": {"Zr": 75, "Sb": 12, "Pt": 12}}], "zero_point_energy_meV_per_atom": 25.5, "vibrational_free_energy_meV_per_atom": {"50 K": 25, "100 K": 20, "200 K": -2, "298 K": -36, "600 K": -184, "1000 K": -439}, "vibrational_entropy_J_per_K_mol_atoms": {"50 K": 4.4, "100 K": 13.9, "200 K": 28.3, "298 K": 37.7, "600 K": 54.7, "1000 K": 67.4}, "isochoric_heat_capacity_J_per_K_mol_atoms": {"50 K": 9.0, "100 K": 18.0, "200 K": 22.8, "298 K": 24.0, "600 K": 24.7, "1000 K": 24.9}, "isochoric_specific_heat_at_298_K_J_per_g_K": 0.154, "mean_on_site_force_constant_N_per_m": {"Hf": 210, "Zr": 212, "Pt": 179, "Sb": 161}, "rms_displacement_along_one_axis_at_298_K_Å": {"Hf": 0.065, "Zr": 0.064, "Pt": 0.07, "Sb": 0.071}, "rms_displacement_along_one_axis_at_0_K_Å": {"Hf": 0.029, "Zr": 0.033, "Pt": 0.03, "Sb": 0.033}, "rms_displacement_by_axis_at_298_K_Å": {"Hf": {"c": 0.066, "perpendicular to c": 0.064}, "Zr": {"c": 0.064, "perpendicular to c": 0.065}, "Pt": {"c": 0.07, "perpendicular to c": 0.07}, "Sb": {"c": 0.07, "perpendicular to c": 0.071}}}, "structure": {"cell": {"a": 6.371, "c": 12.482}, "sites": [["Hf", "4d", 0, 0.5, 0.25], ["Zr", "2a", 0, 0, 0], ["Pt", "8i", 0.2358, 0.2358, 0.1321], ["Sb", "4c", 0, 0.5, 0], ["Sb", "4e", 0, 0, 0.2662]], "relaxed_in": "r²SCAN", "starting_structure": "a calculated one from the Open Quantum Materials Database"}, "ground_state": {"method": "r²SCAN", "program": "dft", "energy_above_hull_meV_per_atom": 0, "magnetic_order": "none"}, "notes_on_the_results": {"notes": ["The zone's boundary is listed only where a wave doubles the cell. The softest mode there has 47% of its kinetic energy on Pt, 29% on Hf and 24% on Sb, and moves the atoms mostly perpendicular to c. Hf moves furthest."]}, "run_times": {"this_property": ["r²SCAN single point (11 atoms, 128 k-points): 22 s on 4 vCPUs (AMD EPYC).", "r²SCAN single point, 46 runs: from 14 s (11 atoms, 128 k-points) to 46 s (22 atoms, 64 k-points) on 16 vCPUs (AMD EPYC), summing to 24 min.", "r²SCAN DFPT permittivity and Born charges with their ground state (11 atoms, 75 k-points, further k-points of its own for the field's response): 55 s on 16 vCPUs (AMD EPYC).", "phonopy, phonon spectrum and thermal properties from given force constants (11 atoms): 2 s on 4 vCPUs (AMD EPYC).", "phonopy, phonon density of states from given force constants (11 atoms): 2 s on 4 vCPUs (AMD EPYC).", "phonopy, phonon dispersion from given force constants (11 atoms): 1 s on 4 vCPUs (AMD EPYC).", "Together these used 6.8 vCPU-hours."]}}